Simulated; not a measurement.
{"formula": "Pm6CrSi2S14", "space_group": "P1", "property": "electric field gradients and quadrupole couplings", "method": {"name": "r²SCAN", "program": "our DFT code", "known_error": "In our tests on 74 crystals, none a known magnet or with a U, 83 quadrupole couplings lay typically 10% from the measured ones, but small ones can be far off, and in four salts with nearly degenerate d orbitals Fe's Mössbauer splittings were mostly 1.6 to 3 times too large."}, "notes": ["The gradients are for atoms at rest. Vzz is the tensor's principal value of largest size. A coupling is the size of eQVzz/h, for the isotope's tabulated quadrupole moment Q (Stone, IAEA, INDC(NDS)-0833, 2021). A site's number counts its element's sites in the structure's order.", "The gradients are those of the magnetic state, whose order, uneven filling of the orbitals or slight distortion can give a site a gradient or an asymmetry that the structure's symmetry forbids. Where it makes a site's atoms differ, the largest is given. An NQR line leaves out the hyperfine field of that order, which would split it.", "Any hyperfine field from the 4f moments of Pm is left out.", "The remaining notes are on the crystal's structure and ground state.", "Pm is calculated as trivalent, with its 4f electrons held in the core, so their moment and levels are left out. Its PAW file is pslibrary's, regenerated with an added f projector that was set by agreement with VASP.", "r²SCAN can choose the wrong magnetic order, or give one to a crystal that really has none."], "caution": "Some of these results are doubtful; see the notes after them.", "structure": {"cell": {"a": 5.702, "b": 10.033, "c": 10.146, "alpha": 119.33, "beta": 90.39, "gamma": 90.04}, "sites": [["Pm", "1a", 0, 0, 0], ["Pm", "1a", 0.0006, 0.4114, 0.5132], ["Pm", "1a", 0.0037, 0.8878, 0.4069], ["Pm", "1a", 0.495, 0.1224, 0.7642], ["Pm", "1a", 0.4969, 0.6447, 0.8702], ["Pm", "1a", 0.4993, 0.5303, 0.2756], ["Cr", "1a", 0.7325, 0.7662, 0.6364], ["Si", "1a", 0.0821, 0.4348, 0.9702], ["Si", "1a", 0.5897, 0.0979, 0.3059], ["S", "1a", 0.2224, 0.1005, 0.3085], ["S", "1a", 0.2245, 0.3573, 0.7501], ["S", "1a", 0.227, 0.2868, 0.0443], ["S", "1a", 0.2274, 0.657, 0.1121], ["S", "1a", 0.4824, 0.9357, 0.8971], ["S", "1a", 0.5001, 0.8464, 0.4801], ["S", "1a", 0.5014, 0.5268, 0.5554], ["S", "1a", 0.7152, 0.4319, 0.9682], ["S", "1a", 0.7322, 0.2442, 0.2292], ["S", "1a", 0.732, 0.8759, 0.1645], ["S", "1a", 0.7334, 0.1759, 0.5262], ["S", "1a", 0.9643, 0.0047, 0.724], ["S", "1a", 0.965, 0.6829, 0.7925], ["S", "1a", 0.9827, 0.5977, 0.3792]], "relaxed_in": "r²SCAN", "starting_structure": "a guess, made by putting other elements into another crystal's structure, and relaxing or resizing it with learned potentials"}, "values": {"sites": {"Pm1": {"Vzz_1e21_V_per_m2": null}, "Pm2": {"Vzz_1e21_V_per_m2": null}, "Pm3": {"Vzz_1e21_V_per_m2": null}, "Pm4": {"Vzz_1e21_V_per_m2": null}, "Pm5": {"Vzz_1e21_V_per_m2": null}, "Pm6": {"Vzz_1e21_V_per_m2": null}, "Cr": {"Vzz_1e21_V_per_m2": -5.85, "asymmetry": 0.15, "isotope": "53Cr", "quadrupole_coupling_size_MHz": 21.2, "highest_NQR_line_MHz": 10.7}, "Si1": {"Vzz_1e21_V_per_m2": -1.12, "asymmetry": 0.26}, "Si2": {"Vzz_1e21_V_per_m2": -0.92, "asymmetry": 0.11}, "S1": {"Vzz_1e21_V_per_m2": 8.82, "asymmetry": 0.07, "Vzz_axis": "along a (towards a neighbouring Si)", "isotope": "33S", "quadrupole_coupling_size_MHz": 14.8, "highest_NQR_line_MHz": 7.4}, "S2": {"Vzz_1e21_V_per_m2": 9.78, "asymmetry": 0.2, "Vzz_axis": "towards a neighbouring Si", "isotope": "33S", "quadrupole_coupling_size_MHz": 16.4, "highest_NQR_line_MHz": 8.26}, "S3": {"Vzz_1e21_V_per_m2": 9.77, "asymmetry": 0.16, "Vzz_axis": "towards a neighbouring Si", "isotope": "33S", "quadrupole_coupling_size_MHz": 16.4, "highest_NQR_line_MHz": 8.23}, "S4": {"Vzz_1e21_V_per_m2": 9.99, "asymmetry": 0.17, "Vzz_axis": "towards a neighbouring Si", "isotope": "33S", "quadrupole_coupling_size_MHz": 16.8, "highest_NQR_line_MHz": 8.42}, "S5": {"Vzz_1e21_V_per_m2": 2.84, "asymmetry": 0.69, "Vzz_axis": "at 39° to its shortest bond (to Cr)", "isotope": "33S", "quadrupole_coupling_size_MHz": 4.77, "highest_NQR_line_MHz": 2.56}, "S6": {"Vzz_1e21_V_per_m2": 3.44, "asymmetry": 0.89, "Vzz_axis": "at 19° to its shortest bond (to Cr)", "isotope": "33S", "quadrupole_coupling_size_MHz": 5.77, "highest_NQR_line_MHz": 3.24}, "S7": {"Vzz_1e21_V_per_m2": 3.33, "asymmetry": 0.38, "Vzz_axis": "at 18° to its shortest bond (to Cr)", "isotope": "33S", "quadrupole_coupling_size_MHz": 5.6, "highest_NQR_line_MHz": 2.86}, "S8": {"Vzz_1e21_V_per_m2": 9.09, "asymmetry": 0.05, "Vzz_axis": "along a (towards a neighbouring Si)", "isotope": "33S", "quadrupole_coupling_size_MHz": 15.2, "highest_NQR_line_MHz": 7.63}, "S9": {"Vzz_1e21_V_per_m2": 9.76, "asymmetry": 0.14, "Vzz_axis": "towards a neighbouring Si", "isotope": "33S", "quadrupole_coupling_size_MHz": 16.4, "highest_NQR_line_MHz": 8.22}, "S10": {"Vzz_1e21_V_per_m2": 9.94, "asymmetry": 0.15, "Vzz_axis": "towards a neighbouring Si", "isotope": "33S", "quadrupole_coupling_size_MHz": 16.7, "highest_NQR_line_MHz": 8.37}, "S11": {"Vzz_1e21_V_per_m2": 9.72, "asymmetry": 0.12, "Vzz_axis": "towards a neighbouring Si", "isotope": "33S", "quadrupole_coupling_size_MHz": 16.3, "highest_NQR_line_MHz": 8.17}, "S12": {"Vzz_1e21_V_per_m2": -3.03, "asymmetry": 0.99, "isotope": "33S", "quadrupole_coupling_size_MHz": 5.08, "highest_NQR_line_MHz": 2.92}, "S13": {"Vzz_1e21_V_per_m2": 2.89, "asymmetry": 0.27, "Vzz_axis": "at 14° to its shortest bond (to Cr)", "isotope": "33S", "quadrupole_coupling_size_MHz": 4.85, "highest_NQR_line_MHz": 2.45}, "S14": {"Vzz_1e21_V_per_m2": 2.63, "asymmetry": 0.62, "Vzz_axis": "at 42° to its shortest bond (to Cr)", "isotope": "33S", "quadrupole_coupling_size_MHz": 4.42, "highest_NQR_line_MHz": 2.35}}}, "ground_state": {"method": "r²SCAN", "program": "our DFT code", "energy_above_hull_meV_per_atom": 0, "magnetic_order_without_4f_moments": "antiferromagnetic"}, "notes_on_the_results": {"notes": ["In 10²¹ V/m², Vzz comes out as −8.9 (asymmetry 0.93) at Pm1, +9.16 (asymmetry 0.69) at Pm2, −8.88 (asymmetry 0.80) at Pm3, +11.4 (asymmetry 0.92) at Pm4, −11.3 (asymmetry 0.69) at Pm5 and −9.53 (asymmetry 0.98) at Pm6. That isn't given as a value, since the 4f electrons are frozen as a round shell, which leaves out their own gradient.", "By Löwdin's projections, S10's p orbital along the axis of Vzz holds 1.38 electrons, and the two across it 1.66 each on average; S2's p orbital along the axis of Vzz holds 1.38 electrons, and the two across it 1.66 each on average; S4's p orbital along the axis of Vzz holds 1.38 electrons, and the two across it 1.66 each on average. These counts move charge from anions to cations, so they compare only between sites with like neighbours, and to about 0.03 electron. In our tests such counts followed large changes of a gradient, but not always those of about 10%.", "Where the asymmetry is near 1, Vzz's sign and axis say little.", "The remaining notes are on the crystal's structure and ground state.", "The crystal's relaxation began in space group P3 with 23 atoms in the primitive cell, and didn't keep that symmetry.", "Without a U, the gap in r²SCAN of a compound with moments on an open d shell can be several times too narrow."]}, "run_times": {"this_property": ["Our DFT code, r²SCAN single point with electric field gradients (46 atoms, 48 k-points, spin-polarised): 2.2 min on 16 vCPUs (Intel Xeon).", "Our DFT code, r²SCAN single point (46 atoms, 48 k-points, spin-polarised): 2.6 min on 16 vCPUs (Intel Xeon).", "Together these used 77 vCPU-minutes."]}}